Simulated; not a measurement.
{"formula": "ZnCl6", "space_group": "P-1", "property": "Bader charges", "method": {"name": "r²SCAN+rVV10, with Bader's analysis of the density", "program": "our DFT code", "known_error": "In our tests on over 100 crystals, our DFT code's and VASP's mean charges of an element differed by 0.01 e in the median, and by about 0.3 e at most, in perchlorates, where our DFT code's match a calculation with all the electrons."}, "notes": ["Sites are numbered by element in the order of the structure's list, and are given only where an element's atoms differ by 0.05 e or more.", "A Bader charge is not an oxidation state: in a salt it's usually smaller, and in an alloy it also counts how the atoms share the space.", "Our own script averages the atoms' charges, and gives any maximum of the density on a bond between two like atoms of a non-metal or metalloid to those atoms.", "The remaining notes are on the crystal's structure and ground state.", "The gap of a halide in r²SCAN+rVV10 is typically 25 to 35% too narrow, by our tests."], "caution": "The crystal's structure or ground state is in some doubt; see the notes after the results.", "structure": {"cell": {"a": 3.521, "b": 6.489, "c": 7.265, "alpha": 94.3, "beta": 94.43, "gamma": 88.8}, "sites": [["Zn", "1a", 0, 0, 0], ["Cl", "2i", 0.2123, 0.742, 0.4478], ["Cl", "2i", 0.0097, 0.3352, 0.8137], ["Cl", "2i", 0.4823, 0.8415, 0.8172]], "relaxed_in": "r²SCAN+rVV10", "starting_structure": "a calculated one from the Open Quantum Materials Database"}, "values": {"mean_charges_e": {"Zn": 1.22, "Cl": -0.2}, "charges_of_unlike_sites_e": {"Cl1": 0.04, "Cl2": -0.08, "Cl3": -0.56}, "mean_basin_volumes_Å3": {"Zn": 10.6, "Cl": 25.7}}, "ground_state": {"method": "r²SCAN+rVV10", "program": "our DFT code", "energy_above_hull_meV_per_atom": 53, "magnetic_order": "none"}, "notes_on_the_results": {"notes": ["The remaining notes are on the crystal's structure and ground state.", "The crystal's relaxation moved far from the starting structure."]}, "run_times": {"this_property": ["Our DFT code, r²SCAN+rVV10 single point with Bader charges (7 atoms, 252 k-points): 7 s on 16 vCPUs (Intel Xeon)."]}}